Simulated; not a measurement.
{"formula": "Ba3InB9O18", "space_group": "P6_3/m", "property": "orbital make-up of the electronic states", "method": {"name": "r²SCAN, with Löwdin's projections of the states", "program": "our DFT code", "known_error": "In our tests on 61 crystals, our DFT code and VASP agreed within 0.05 eV on a centre and 1 point on a share nine times in ten, but another choice of orbitals often changes a share by 10 to 60% of itself, and typically moves a centre by 0.1 eV, or by 0.3 for an early metal's d and 0.7 for a metal's p."}, "notes": ["Our DFT code projects the states on free atoms' orbitals, made orthogonal by Löwdin's method, and our own script averages over energy, so counts and shares are approximate.", "A shell's centre is the mean energy of the middle 80% of its filled states, over all its element's atoms, and its marks are the means around their 10% and 90% points. Its count includes its share of the bonds, so a formally empty shell has one too.", "What a shell has below the lowest energy that is counted, as in the 2s bands of N, O and F, is left out, so its count can be short.", "Energies are from the valence-band top, and states are counted down to −12 eV, or −17 for Ba 5p and In 5s. A shell may have gaps between its marks, so its centre is a mean and needn't be a level. Weight in a distant band can pull a mark far out, and the centre too.", "The shares of the highest filled and the lowest empty state are means over any states that are degenerate with them. Those within 0.3 eV can differ, since a flatter band nearby can outweigh that state.", "The empty d shell of Ba is projected on for the shares, and not for the counts.", "The d shell of Ba is wide enough to take in part of the neighbours' states, so its weight in the filled states can be too high.", "These states are calculated without spin–orbit coupling, which would split Ba 5p and In 5p.", "The remaining notes are on the crystal's structure and ground state.", "The gap in r²SCAN is typically 20 to 30% too narrow, by our tests."], "caution": "Some of these results are doubtful; see the notes after them.", "structure": {"cell": {"a": 7.169, "c": 16.518}, "sites": [["Ba", "2a", 0, 0, 0.25], ["Ba", "4f", "1/3", "2/3", 0.1276], ["In", "2b", 0, 0, 0], ["B", "6h", 0.4945, 0.1153, 0.25], ["B", "12i", 0.1672, 0.446, 0.5788], ["O", "6h", 0.0839, 0.4155, 0.25], ["O", "6h", 0.4567, 0.2899, 0.25], ["O", "12i", 0.0067, 0.2438, 0.5796], ["O", "12i", 0.1208, 0.6147, 0.5783]], "relaxed_in": "r²SCAN", "starting_structure": "a calculated one from the Materials Project"}, "values": {"filled_shells": {"Ba 5p": {"electrons_per_atom": 5.9, "centre_eV": -9.97, "lower_mark_eV": -10.1, "upper_mark_eV": -8.9}, "In 5s": {"electrons_per_atom": 0.5, "centre_eV": -5.15, "lower_mark_eV": -6.6, "upper_mark_eV": -2.7}, "In 5p": {"electrons_per_atom": 0.8, "centre_eV": -3.66, "lower_mark_eV": -5.6, "upper_mark_eV": -1.4}, "B 2p": {"electrons_per_atom": 1.1, "centre_eV": -4.88, "lower_mark_eV": -7.6, "upper_mark_eV": -1.8}, "O 2p": {"electrons_per_atom": 5.0, "centre_eV": -2.8, "lower_mark_eV": -7.2, "upper_mark_eV": -0.6}}, "shares_within_0.3_eV_of_the_valence_band_top_percent": {"O 2p": 93, "Ba 5d": 3, "B 2p": 1, "the rest": 3}, "shares_within_0.3_eV_of_the_conduction_band_bottom_percent": {"In 5s": 24, "O 2p": 9, "B 2p": 3, "Ba 5d": 2, "the rest": 62}, "shares_of_the_highest_filled_state_percent": {"O 2p": 93, "Ba 5d": 3, "the rest": 3}, "shares_of_the_lowest_empty_state_percent": {"In 5s": 19, "O 2p": 6, "Ba 5d": 1, "B 2p": 1, "the rest": 73}}, "ground_state": {"method": "r²SCAN", "program": "our DFT code", "energy_above_hull_meV_per_atom": 4, "magnetic_order": "none"}, "notes_on_the_results": {"notes": ["The highest energy at which Ba 5p holds most of the states is −9.79 eV, and the next band begins 1.80 eV above that.", "The rest of the states lies in shells that aren't named, such as most elements' outer s, or in no orbital, as between the atoms. At the conduction-band bottom it is so large that the named shells are a poor description. Most metals' empty p shells aren't projected on, so their neighbours' counts and shares take in part of that weight."]}, "run_times": {"this_property": ["Our DFT code, r²SCAN single point with density of states, 2 runs (62 atoms, 48 k-points, 324-point k-mesh for the density of states): 76 to 77 s each on 16 vCPUs (AMD EPYC).", "Of these, the runs added for the analysis of the shells (methods run: r²SCAN) used 20 vCPU-minutes.", "Of these, the runs added for the analysis of the band edges (methods run: r²SCAN) used 21 vCPU-minutes.", "A calculation may also rest on runs that weren't added for it."]}}